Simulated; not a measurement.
{"formula": "KPdUSe3", "space_group": "Cmcm", "property": "magnetic ordering temperature, exchange couplings and magnons", "method": {"name": "r²SCAN linear response, with a classical Monte Carlo", "program": "The DFT code and UppASD 6.0.2", "known_error": "Our tests had too few crystals with such spins to give its error."}, "notes": ["The spins are turned slightly, with all the electrons free to relax, and the energy is mapped on E = −Σ J e·e over pairs of unit vectors, so a positive J favours parallel spins.", "The response is on a k-mesh of 48 points, with 252 empty bands and a smearing of 0.05 eV.", "The Curie–Weiss temperature is much rougher than an ordering temperature, and can have the wrong sign where couplings compete.", "With the same couplings, quantum spins S would have mean-field and Curie–Weiss temperatures (S + 1)/S times as large as these classical ones.", "The remaining notes are on the crystal's structure and ground state.", "A partly filled 5f shell has several states in r²SCAN, and a calculation can end in one that is up to 0.1 eV per atom above the lowest, with another gap and another ranking of the magnetic orders.", "The ground state's moments on uranium are the spins alone, without the orbital moments that spin–orbit coupling brings. The real moments on uranium, and their order, may be quite different, or they may vanish.", "r²SCAN puts the filled 5f levels of uranium too high and the empty ones too low, so the real gap may be much wider than r²SCAN's.", "r²SCAN+rVV10 can choose the wrong magnetic order, or give one to a crystal that really has none."], "caution": "Some of these results are doubtful; see the notes after them.", "structure": {"cell": {"a": 4.1, "b": 14.202, "c": 10.522}, "sites": [["K", "4c", 0, 0.2521, 0.25], ["Pd", "4c", 0, 0.5383, 0.25], ["U", "4a", 0, 0, 0], ["Se", "4c", 0, 0.9325, 0.25], ["Se", "8f", 0, 0.3679, 0.5472]], "relaxed_in": "r²SCAN+rVV10", "starting_structure": "a calculated one from the Open Quantum Materials Database"}, "values": {"neel_temperature_K": null}, "ground_state": {"method": "r²SCAN+rVV10", "program": "dft", "energy_above_hull_meV_per_atom": 0, "magnetic_order": "antiferromagnetic"}, "notes_on_the_results": {"notes": ["Because of the f moments of U, none of the figures below is given as a value.", "In this calculation it is an insulator, with a gap of 0.37 eV. That is judged on a k-mesh, between whose points so narrow a gap may close. Its spins are U 1.24 μB, with what they induce around them. Spin–orbit coupling is left out, and the functional describes the f moments of U badly, so what follows may be far from the truth.", "The chief couplings in meV, each with the first atom's number of such neighbours and how their spins lie: U–U −7.1 (2 at 4.10 Å, opposed), −8.3 (2 at 5.26 Å, opposed), +2.0 (4 at 6.67 Å, parallel), −1.3 (2 at 8.20 Å, parallel), −0.46 (4 at 9.39 Å, half opposed). They are chosen by strength, number and nearness, and the strongest left out is U–U −0.6 (2 at 10.52 Å, parallel).", "All of one atom's couplings add up to: U +36.1 meV. In such a sum each counts as positive where it favours this order. The model fades them out between 7 and 14 Å, and each sum is of the faded ones, though the chief couplings are given whole. In the model, parallel spins lie 32 meV per spin above this order, with the structure held.", "Cooled in UppASD, the model ends in a spiral or canted state, 0.08 meV per spin below this order. That gain is only 0.4% of the cooled state's energy. In that state the U–U pairs at 9.39 Å that are parallel in this order have a mean cosine of −0.28, and the U–U pairs at 9.39 Å that are opposed in this order have a mean cosine of −0.14. It differs only in how its layers are stacked, so it counts as the same.", "In a classical Monte Carlo (UppASD) it orders at 67 K, against 140 K in mean field. In one direction its order has next to no stiffness, since its layers or chains are hardly coupled or since couplings cancel, and a lone layer or chain of such spins never quite orders. So the Monte Carlo's figure is only an estimate: the temperature at which the order spreads across the finite sample that was simulated, or across one of its layers. Whether and where the real crystal orders would depend on its anisotropy and on quantum fluctuations, which are left out. The Curie–Weiss temperature is −106 K for these classical spins.", "Since this order isn't stable in the model, it has no magnons.", "The remaining notes are on the crystal's structure and ground state.", "The ground state's band edges weren't searched for again with spin–orbit coupling, so its gap with that may be too wide."]}, "run_times": {"this_property": ["r²SCAN single point (24 atoms, 36 k-points, spin-polarised, light settings): 47 s on 16 vCPUs (Intel Xeon).", "r²SCAN single point with exchange couplings (24 atoms, 48 k-points, spin-polarised): 20 min on 32 vCPUs (Intel Xeon).", "UppASD, classical Heisenberg Monte Carlo temperature scan with the model's ground state (4 spins and 148 couplings per cell, supercells of some thousands of spins): 45 s on 16 vCPUs (Intel Xeon).", "Together these used 11 vCPU-hours."]}}